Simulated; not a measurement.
{"series": "Core levels of the products of the adsorption of chlorinating gases on Si(100)-(2×1), with one OH and one H on each dimer, and every OH on the same side of the row", "what_changes": "the gas", "about": "These values are gathered from the members' own records, and the series may have further members that aren't given here. A pair of members is compared in the methods that have both. The methods disagree on it if two put it in opposite orders, each by more than any stated margin, and it's otherwise too close to tell if one is within that margin. Signs are counted likewise. A percentage is null where the mean size is within the margin. Agreement between methods doesn't show that they're right.", "quantities": [{"quantity": "Cl 2p3/2 binding energy from the clean face's vacuum level, in eV", "methods_and_checks": ["Plane-wave PAW DFT in VASP 6.6.1, as the difference of total energies with and without a core hole, corrected on a surface for the hole's periodic images. Each functional takes the same structure, which r²SCAN+rVV10 in our DFT code relaxed, mostly from a learned potential's proposal. Each element's binding energies are tied to one measured line, so the functionals' agreement on their size shows little, and it's their changes between members that test them. The runs have a frozen core, and on our test molecules r²SCAN's 2p shifts of Al, Si, P and S were on average 6 to 7% larger than all-electron PySCF's, by up to 0.6 eV, and some metals' were off by as large a share or more. A small shift whose initial- and final-state parts nearly cancel can be off by a larger one. A member with unlike atoms of an element gives the sort that its note names. Unless the quantity names an element, that atom can be of another element from one member to the next, as the one that binds comes first. Outside metals each face has its own zero, its vacuum level, so a change of binding energy between faces includes that of their potentials, and spectra wouldn't show it as it stands. Members can differ in their site and coverage, and their own records have the known errors."], "members": [{"member": "Cl2", "note": "2p3/2 of Cl, bonded to Si of the surface", "r²SCAN": 203.8, "HSE06": 203.79, "PBEsol": 203.74}, {"member": "BCl3", "note": "2p3/2 of Cl, bonded to Si of the surface; its sort is unchecked against measurements", "r²SCAN": 203.62, "HSE06": 203.61, "PBEsol": 203.56}, {"member": "SOCl2", "note": "2p3/2 of Cl in Cl2S (which has no bond to the surface), bonded to S; its own record has a doubt; its sort is unchecked against measurements. Its energy was slow to settle, probably as electrons drifted into a level that the hole pulls down, so every functional's value may include some or all of that transfer. Its values, but for PBEsol's, are from a second start, which stops sooner, with less transfer of electrons, and where a transfer is real the first may be the better.", "HSE06": 204.78, "PBEsol": 204.63}]}, {"quantity": "shift of the named atom's line from the free molecule's, in eV", "methods_and_checks": ["Plane-wave PAW DFT in VASP 6.6.1, as the difference of total energies with and without a core hole, corrected on a surface for the hole's periodic images. Each functional takes the same structure, which r²SCAN+rVV10 in our DFT code relaxed, mostly from a learned potential's proposal. Each element's binding energies are tied to one measured line, so the functionals' agreement on their size shows little, and it's their changes between members that test them. The runs have a frozen core, and on our test molecules r²SCAN's 2p shifts of Al, Si, P and S were on average 6 to 7% larger than all-electron PySCF's, by up to 0.6 eV, and some metals' were off by as large a share or more. A small shift whose initial- and final-state parts nearly cancel can be off by a larger one. A member with unlike atoms of an element gives the sort that its note names. Unless the quantity names an element, that atom can be of another element from one member to the next, as the one that binds comes first. Outside metals each face has its own zero, its vacuum level, so a change of binding energy between faces includes that of their potentials, and spectra wouldn't show it as it stands. Members can differ in their site and coverage, and their own records have the known errors."], "members": [{"member": "Cl2", "note": "2p3/2 of Cl, bonded to Si of the surface; counted from free Cl2's Cl bonded to Cl", "r²SCAN": -4.12, "HSE06": -4.11, "PBEsol": -4.17}, {"member": "BCl3", "note": "1s of B in BCl2, bonded to 2 Cl, and to O of the surface; counted from free BCl3's B bonded to 3 Cl; its sort is unchecked against measurements", "r²SCAN": -2.49, "HSE06": -2.51, "PBEsol": -2.52}, {"member": "SOCl2", "note": "1s of O, bonded to 2 Si of the surface; counted from free SOCl2's O bonded to S; its sort is unchecked against measurements", "r²SCAN": -3.45, "HSE06": -3.41, "PBEsol": -3.49}], "agreement": {"margin": 0.1, "all methods": {"on_each_member's_sign": {"agree": 3, "disagree": 0}, "on_each_pair's_order": {"agree": 3, "disagree": 0}}, "HSE06 against r²SCAN": {"on_each_member's_sign": {"agree": 3, "disagree": 0}, "on_each_pair's_order": {"agree": 3, "disagree": 0}, "mean_difference": 0.01, "mean_absolute_difference_as_percent_of_the_mean_size": 0.7, "mean_absolute_difference_in_changes_between_members_as_percent_of_their_mean_size": 3.7}, "PBEsol against r²SCAN": {"on_each_member's_sign": {"agree": 3, "disagree": 0}, "on_each_pair's_order": {"agree": 3, "disagree": 0}, "mean_difference": -0.04, "mean_absolute_difference_as_percent_of_the_mean_size": 1.2, "mean_absolute_difference_in_changes_between_members_as_percent_of_their_mean_size": 1.2}}}, {"quantity": "shift from the substrate's own line, of a surface atom that the species has changed, in eV", "methods_and_checks": ["Plane-wave PAW DFT in VASP 6.6.1, as the difference of total energies with and without a core hole, corrected on a surface for the hole's periodic images. Each functional takes the same structure, which r²SCAN+rVV10 in our DFT code relaxed, mostly from a learned potential's proposal. Each element's binding energies are tied to one measured line, so the functionals' agreement on their size shows little, and it's their changes between members that test them. The runs have a frozen core, and on our test molecules r²SCAN's 2p shifts of Al, Si, P and S were on average 6 to 7% larger than all-electron PySCF's, by up to 0.6 eV, and some metals' were off by as large a share or more. A small shift whose initial- and final-state parts nearly cancel can be off by a larger one. A member with unlike atoms of an element gives the sort that its note names. Unless the quantity names an element, that atom can be of another element from one member to the next, as the one that binds comes first. Outside metals each face has its own zero, its vacuum level, so a change of binding energy between faces includes that of their potentials, and spectra wouldn't show it as it stands. Members can differ in their site and coverage, and their own records have the known errors."], "members": [{"member": "Cl2", "note": "2p3/2 of surface Si bonded to O and 2 Si, and to Cl of the species", "r²SCAN": 1.85, "HSE06": 1.84, "PBEsol": 1.65}, {"member": "BCl3", "note": "2p3/2 of surface Si bonded to 3 Si, and to Cl of the species; its sort is unchecked against measurements", "r²SCAN": 1.07, "HSE06": 1.08, "PBEsol": 0.97}, {"member": "SOCl2", "note": "2p3/2 of surface Si bonded to O and 2 Si, and to O of the species; its sort is unchecked against measurements", "r²SCAN": 1.69, "HSE06": 1.66, "PBEsol": 1.49}], "agreement": {"margin": 0.1, "all methods": {"on_each_member's_sign": {"agree": 3, "disagree": 0}, "on_each_pair's_order": {"agree": 3, "disagree": 0}}, "HSE06 against r²SCAN": {"on_each_member's_sign": {"agree": 3, "disagree": 0}, "on_each_pair's_order": {"agree": 3, "disagree": 0}, "mean_difference": -0.01, "mean_absolute_difference_as_percent_of_the_mean_size": 1.1, "mean_absolute_difference_in_changes_between_members_as_percent_of_their_mean_size": 5.1}, "PBEsol against r²SCAN": {"on_each_member's_sign": {"agree": 3, "disagree": 0}, "on_each_pair's_order": {"agree": 3, "disagree": 0}, "mean_difference": -0.167, "mean_absolute_difference_as_percent_of_the_mean_size": 10.8, "mean_absolute_difference_in_changes_between_members_as_percent_of_their_mean_size": 12.8}}}]}